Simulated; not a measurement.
{"formula": "Sr4Hf3SnO12", "space_group": "P-1", "property": "point defect", "of": {"defect": "Hf on Sn's site"}, "method": {"name": "HSE06 supercell at one k-point, with the atoms held where r²SCAN left them after a search in PBEsol, and corrected for its size", "program": "VASP 6.6.1, with our DFT code for the band gap and the permittivities, and pydefect 0.10.1 for the correction"}, "notes": ["Charges from +2 to −4 were calculated, in a supercell of 80 atoms whose images lie 11.5 Å apart. There, at one mean-value k-point, away from Γ, VASP relaxed 24 defect structures with PBEsol, and then, with r²SCAN, the best at each charge that the defect held. A relaxation stops, often at its first step in the second functional, once it is predicted to gain under 4 meV more in the first or 8 meV in the second, and that gain is counted. One that runs out of steps may have up to 50 meV left. The size correction (after Kumagai and Oba) uses a static permittivity of 23 to 28 by axis.", "VASP then ran HSE06 on seven of the defect's structures and on the perfect cell, with the atoms held. Those are the states that were stable in r²SCAN or might become so, with any other spin that lay lowest in PBEsol but that neither of the two could hold, and the hybrid hasn't tested any other charge. The valence-band top is the perfect cell's highest level, moved by r²SCAN's step from its k-point to the true top, and the gap of 5.9 eV is HSE06's by our DFT code. These values leave out spin–orbit coupling, which hardly changes the ground state's gap.", "An electron that might trap itself beside it wasn't sought.", "The remaining notes are on the crystal's structure and ground state.", "The gap in r²SCAN is typically 20 to 30% too narrow, by our tests."], "caution": "Some of these results are doubtful; see the notes after them.", "values": {"stable_charges": null, "transition_levels": null}, "structure": {"cell": {"a": 5.757, "b": 5.779, "c": 8.146, "alpha": 90.03, "beta": 90.02, "gamma": 90.03}, "sites": [["Sr", "2i", 0.0061, 0.5249, 0.2511], ["Sr", "2i", 0.4955, 0.0256, 0.2514], ["Hf", "1a", 0, 0, 0], ["Hf", "1b", 0, 0, 0.5], ["Hf", "1e", 0.5, 0.5, 0], ["Sn", "1h", 0.5, 0.5, 0.5], ["O", "2i", 0.0668, 0.0145, 0.7498], ["O", "2i", 0.215, 0.285, 0.035], ["O", "2i", 0.2227, 0.2787, 0.4638], ["O", "2i", 0.2792, 0.7775, 0.4647], ["O", "2i", 0.2851, 0.7848, 0.0346], ["O", "2i", 0.4323, 0.5134, 0.749]], "relaxed_in": "r²SCAN", "starting_structure": "a guess, made by putting other elements into another crystal's structure, and relaxing or resizing it with learned potentials"}, "ground_state": {"method": "r²SCAN", "program": "our DFT code", "energy_above_hull_meV_per_atom": 0, "magnetic_order": "none"}, "notes_on_the_results": {"notes": ["Its levels in HSE06 aren't settled, since the study in r²SCAN, with self-interaction taken out, traps a hole on it, and the hybrid binds it less than that study does, and by under 0.6 eV if at all, on a structure from that study.", "Counting from the valence-band top, the study from r²SCAN's energies, in the same gap, has (+2/+1) unsettled at 0.04 eV; (+1/0) at 0.52 eV; (0/−4) at 5.18 eV. That study's energy at a charge of +1 isn't plain r²SCAN's, whose self-interaction tends to spread a carrier. The trapped hole's energy is taken from its orbital, as calculated in the same structure without that carrier. Not all of that study's levels are settled.", "These further numbers aren't settled. By HSE06's own states, at +2, +1, 0, −1, −2, −3 and −4, the metastable (+1/0) lies 0.18 eV above the valence-band top, (+2/0) lies 0.37 eV above the valence-band top and (0/−4) lies 0.81 eV below the conduction-band bottom."], "on_the_method": {"known_error": "This sort of defect wasn't checked systematically, but donors' levels deeper than 0.1 eV were 0.3 eV from measured ones on average, and anion vacancies' 0.5 eV."}}, "run_times": {"this_property": ["Our DFT code, r²SCAN single point (20 atoms, 36 k-points): 15 s on 4 vCPUs (Intel Xeon).", "Our DFT code, HSE06 single point with band energies (20 atoms, 24 k-points, bands at 2 k-points): 1.9 min on 16 vCPUs (AMD EPYC).", "Our DFT code, r²SCAN single point with band energies (20 atoms, 64 k-points, bands at 4 k-points): 11 s on 16 vCPUs (AMD EPYC).", "Our DFT code, r²SCAN DFPT Γ-point phonons, permittivity and Born charges with their ground state (20 atoms, 36 k-points, further k-points of its own for the field's response): 65 s on 16 vCPUs (AMD EPYC).", "pydefect, finite-size charge corrections, 34 runs: 1 to 6 s each on 4 vCPUs, summing to 97 s.", "Its runs, timed or not, include those on the perfect crystal, and the semilocal search for the defect's structures."]}}